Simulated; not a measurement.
{"formula": "BiAlV2O8", "space_group": "P-3m1", "property": "effective masses", "method": {"name": "r²SCAN without spin–orbit coupling or phonons, as the bare bands' conductivity masses, averaged over each edge's carriers at 300 K", "program": "The DFT code and BoltzTraP2 26.3.1", "known_error": "Without spin–orbit coupling, masses in compounds of Tl, Pb, Bi, Po or At can be far off, and in our tests on two lead chalcogenides were about four times the measured ones or more."}, "notes": ["A carrier's mass is the harmonic mean over directions.", "The distance to the next band is the least at one k-point, among the states within 0.1 eV of the edge.", "Spin–orbit coupling on its heavy atoms can change the masses markedly.", "Values are capped at 50 mₑ. A heavier mass is only rough, and the interpolation's noise can make it far too light.", "The remaining notes are on the crystal's structure and ground state.", "With spin–orbit coupling a gap in r²SCAN is usually too narrow, so it needn't be nearer the real one than the gap without."], "values": {"electron_mass_mₑ": 2.0, "electron_masses_by_direction_mₑ": {"in the ab plane": 1.3, "along c": "over 50"}, "electron_density_of_states_mass_mₑ": 5.3, "effective_density_of_conduction_states_at_300_K_per_cm3": 3.1e+20, "conduction_bottom_at": "A", "distance_to_the_next_conduction_band_eV": 0.0, "hole_mass_mₑ": 1.6, "hole_masses_by_direction_mₑ": {"in the ab plane": 5.1, "along c": 0.66}, "hole_density_of_states_mass_mₑ": 3.9, "effective_density_of_valence_states_at_300_K_per_cm3": 2e+20, "valence_top_at": "H", "distance_to_the_next_valence_band_eV": 0.08}, "structure": {"cell": {"a": 5.452, "c": 6.202}, "sites": [["Bi", "1a", 0, 0, 0], ["Al", "1b", 0, 0, 0.5], ["V", "2d", "1/3", "2/3", 0.232], ["O", "2d", "1/3", "2/3", 0.969], ["O", "6i", 0.1564, 0.8436, 0.3095]], "relaxed_in": "r²SCAN", "starting_structure": "a calculated one from the Alexandria database"}, "ground_state": {"method": "r²SCAN", "program": "dft", "energy_above_hull_meV_per_atom": 74, "magnetic_order": "none"}, "notes_on_the_results": {"notes": ["Electrons, whose edge lies at A: 1.32 mₑ in the ab plane and 110 along c, with a harmonic mean of 1.97. Their density-of-states mass, with all bands and valleys, is 5.32 mₑ. Two bands meet at the edge, to within 5 meV.", "The remaining notes are on the crystal's structure and ground state.", "Without spin–orbit coupling, a wide gap in r²SCAN of an oxide of Bi is typically within about 10% of the measured edge of absorption."]}, "run_times": {"this_property": ["r²SCAN single point with band energies, 2 runs (12 atoms, 72 k-points): 7 s (bands at 1 k-point) and 12 s (bands at 55 k-points) on 4 vCPUs (AMD EPYC).", "r²SCAN single point with band energies, 4 runs (12 atoms, 72 k-points): from 7 s (bands at 240 k-points) to 10 s (bands at 320 k-points) on 16 vCPUs (AMD EPYC), summing to 34 s.", "BoltzTraP2, band interpolation and Boltzmann transport (12 atoms, 5 bands, 521 irreducible k-points): 7 s on 4 vCPUs (AMD EPYC).", "Together these used 11 vCPU-minutes."]}}